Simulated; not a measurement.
{"formula": "BaAgF5", "space_group": "P-1", "property": "large polarons", "method": {"name": "r²SCAN, by Fröhlich's model and Feynman's solution of it, from the band masses, the Born charges and the vibrations at Γ", "program": "dft", "known_error": "In our tests on six simple semiconductors and halides, the electrons' coupling lay within 20% of the value that follows from measurements in five (listed by Devreese, arXiv:cond-mat/0004497) and was half of it in CuCl (whose measured phonon we took from memory), and holes, edges of d or f bands and compounds of Pb, Bi or Po weren't tested."}, "notes": ["Masses are in electron masses, at the polar phonons' energy from each band edge, and α is the Fröhlich coupling. The model leaves out short-range forces, which can trap a carrier whatever its α.", "Here k is in the reciprocal vectors of the cell that is given.", "The remaining notes are on the crystal's structure and ground state.", "In our tests on oxides and fluorides of Cu or Ag that is beyond divalent, the gap in r²SCAN was typically 45 to 65% narrower than HSE06's, which may itself be too wide."], "caution": "Some of these results are doubtful; see the notes after them.", "values": {"electron_frohlich_coupling": null, "electron_polaron_binding_meV": null, "electron_polaron_mass_m_e": null, "hole_frohlich_coupling": null, "hole_polaron_binding_meV": null, "hole_polaron_mass_m_e": null, "mean_longitudinal_polar_phonon_meV": null}, "structure": {"cell": {"a": 4.646, "b": 6.231, "c": 7.628, "alpha": 89.76, "beta": 104.97, "gamma": 91.71}, "sites": [["Ag", "2i", -0.0047, 0.295, 0.1582], ["Ba", "2i", 0.3233, 0.2053, 0.6689], ["F", "2i", 0.2034, 0.9856, 0.3686], ["F", "2i", 0.2179, 0.4937, 0.3455], ["F", "2i", 0.2525, 0.8906, 0.0208], ["F", "2i", 0.2475, 0.3624, -0.0024], ["F", "2i", 0.2719, 0.7484, 0.6883]], "relaxed_in": "r²SCAN", "starting_structure": "a guess, made by putting other elements into another crystal's structure, and relaxing or resizing it with learned potentials"}, "ground_state": {"method": "r²SCAN", "program": "dft", "energy_above_hull_meV_per_atom": 7, "magnetic_order": "none"}, "notes_on_the_results": {"notes": ["A polar vibration is so soft that the coupling depends on small errors in the forces. The lowest polar one lies at 28 cm⁻¹, and its kinetic energy is 67% F, 23% Ba and 11% Ag. Adding (2.5 meV)² to the square of each vibration's energy changes the coupling by more than our limit of 8%.", "ε∞ is 2.95 and ε₀ is 9.11, and 1/ε∞ − 1/ε₀, as a mean over directions, is 0.231. The longitudinal polar modes that screen most lie between 11 and 74 meV. One mean stands for them only roughly. Of all this, only ε∞ counts as a value.", "Electrons, at the zone-boundary point k = (0.5, 0, 0): the conductivity mass is 8.3, and α uses ⟨√m⟩² = 10. Summed over the polar modes, α is 18.78, and with a mean phonon of 26 meV the length √(ħ/2mω) is 3.7 Å. The polaron is bound by 1060 meV, and its mass is 45000. With the band's anisotropy, the coupling is taken to add to the polaron's mass as α = 23.34 would in a round band. By direction and band, the masses run from about 5.2 to 57 or more, so one mass stands for them only roughly. The polaron's binding and mass are unsure, since so strongly coupled a carrier may well trap itself and hop, which a large polaron's model doesn't describe. None of these numbers for the electrons counts as a value, since they rest on that soft vibration, and since in r²SCAN another valley at a point near k = (0.18, 0, −0.44), or a flat stretch of the band, lies within 0.05 eV of their edge, and the model leaves that out.", "Holes, at the zone-boundary point k = (0.5, 0, 0): the conductivity mass is 3.2, and α uses ⟨√m⟩² = 5.0. Summed over the polar modes, α is 12.52, and with a mean phonon of 26 meV the length √(ħ/2mω) is 5.5 Å. The polaron is bound by 501 meV, and its mass is 7900. With the band's anisotropy, the coupling is taken to add to the polaron's mass as α = 19.38 would in a round band. By direction and band, the masses run from about 1.2 to 24 or more, so one mass stands for them only roughly. The polaron's binding and mass are unsure, since so strongly coupled a carrier may well trap itself and hop, which a large polaron's model doesn't describe. None of these numbers for the holes counts as a value, since they rest on that soft vibration.", "With so narrow a calculated gap, ε∞ and a light band's mass can be far off, and the polarons' values with them."]}, "run_times": {"this_property": ["r²SCAN DFPT Γ-point phonons, permittivity and Born charges with their ground state (14 atoms, 112 k-points, further k-points of its own for the field's response): 2.5 min on 16 vCPUs (Intel Xeon).", "r²SCAN single point with band energies (14 atoms, 48 k-points, bands at 189 k-points): 11 s on 16 vCPUs (Intel Xeon).", "r²SCAN single point with band energies, 6 runs (14 atoms, 48 k-points): from 17 s (bands at 8 k-points) to 23 s (bands at 30 k-points) on 4 vCPUs (Intel Xeon), summing to 2.0 min.", "Together these used 51 vCPU-minutes."]}}